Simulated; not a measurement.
{"formula": "Cu2GeTeS2", "space_group": "Imm2", "property": "band gap under pressure", "method": {"name": "r²SCAN, from cells of slightly less and more volume with the shape and atoms relaxed, at 0 K", "program": "dft", "known_error": "In our tests of r²SCAN on nine mostly stiff crystals without moments, the gap's dE/d ln V was on average 1.0 eV from the measured one and its dE/dP 7 meV per GPa, though a soft crystal's error per GPa can be many times that."}, "notes": ["The slopes leave out spin–orbit coupling, which can change them.", "The remaining notes are on the crystal's structure and ground state.", "r²SCAN puts Cu's and Ag's filled d levels too high, so such a compound's gap is typically 0.6 to 1.1 eV too narrow, and can close."], "caution": "Some of these results are doubtful; see the notes after them.", "structure": {"cell": {"a": 3.933, "b": 11.466, "c": 5.55}, "sites": [["Cu", "4d", 0, 0.3153, 0], ["Ge", "2a", 0, 0, 0.0869], ["Te", "2b", 0, 0.5, 0.2739], ["S", "4d", 0, 0.1706, 0.2858]], "relaxed_in": "r²SCAN", "starting_structure": "a calculated one, made by putting other elements into a structure from the Materials Project or the Crystallography Open Database and relaxing it with the learned potential PET-OMat"}, "values": {"gap_slope_with_pressure_meV_per_GPa": 13.8, "gap_slope_with_log_volume_eV": -0.98, "least_direct_gap_slope_with_log_volume_eV": -3.9, "hydrostatic_bulk_modulus_GPa": 70.9}, "ground_state": {"method": "r²SCAN", "program": "dft", "energy_above_hull_meV_per_atom": 25, "band_gap_eV": 0.34, "band_gap_with_spin_orbit_eV": 0.35, "magnetic_order": "none"}, "notes_on_the_results": {"notes": ["With 1% less and more volume (steps of 0.01 in ln V), and the shape and atoms relaxed, the pressure changes by +0.73 and −0.69 GPa, which is a bulk modulus of 70.9 GPa. Each 1% of volume changes a by 0.32%, b by 0.32% and c by 0.35%.", "The r²SCAN gap changes by +10 meV when squeezed and by −10 meV when stretched, so dE/d ln V is −0.98 eV and dE/dP is 13.8 meV per GPa.", "The least direct gap changes by +40 meV when squeezed and by −38 meV when stretched, so its dE/d ln V is −3.90 eV and its dE/dP is 55.0 meV per GPa.", "A slope of under 1 eV in the volume is within the method's error, so even its sign is unsure."]}, "run_times": {"this_property": ["r²SCAN relaxation in a fixed cell, 6 runs (6 atoms, 320 k-points): from 19 s (2 steps) to 46 s (5 steps) on 4 vCPUs (AMD EPYC), summing to 3.2 min.", "r²SCAN single point with band energies, 3 runs (6 atoms, 200 k-points, bands at 47 k-points): 10 to 13 s each on 4 vCPUs (AMD EPYC), summing to 34 s.", "Together these used 15 vCPU-minutes."]}}